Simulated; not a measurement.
{"formula": "Sr2Ir2Ge2B", "space_group": "C2/m", "property": "Bader charges", "method": {"name": "r²SCAN, with Bader's analysis of the density", "program": "our DFT code", "known_error": "In our tests on over 100 crystals, our DFT code's and VASP's mean charges of an element differed by 0.01 e in the median, and by about 0.3 e at most, in perchlorates, where our DFT code's match a calculation with all the electrons."}, "notes": ["A Bader charge is not an oxidation state: in a salt it's usually smaller, and in an alloy it also counts how the atoms share the space.", "Our own script averages the atoms' charges, and gives any maximum of the density on a bond between two like atoms of a non-metal or metalloid to those atoms.", "Electrons between the atoms, as in an electride, count as an atom's unless the density has a maximum there.", "The values leave out spin–orbit coupling."], "values": {"mean_charges_e": {"Sr": 1.41, "Ir": -1.26, "Ge": -0.24, "B": 0.18}, "mean_basin_volumes_Å3": {"Sr": 18.9, "Ir": 25.9, "Ge": 23.1, "B": 11.0}}, "structure": {"cell": {"a": 11.587, "b": 4.296, "c": 7.464, "beta": 127.78}, "sites": [["Sr", "4i", 0.4384, 0, 0.6908], ["Ir", "4i", 0.1933, 0, 0.0799], ["Ge", "4i", 0.1831, 0, 0.7402], ["B", "2a", 0, 0, 0]], "relaxed_in": "r²SCAN", "starting_structure": "a calculated one from the Alexandria database"}, "ground_state": {"method": "r²SCAN", "program": "our DFT code", "energy_above_hull_meV_per_atom": 0, "magnetic_order": "none"}, "run_times": {"this_property": ["Our DFT code, r²SCAN single point with Bader charges (7 atoms, 672 k-points): 11 s on 16 vCPUs (AMD EPYC)."]}}